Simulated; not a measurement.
{"formula": "FeRhSe4", "space_group": "P2_1/c", "property": "magnetocrystalline anisotropy and orbital moments", "method": {"name": "r²SCAN with spin–orbit coupling, in the projected form, by second variation, summed by tetrahedra, without the spins' canting", "program": "dft", "known_error": "On 20 ferromagnetic metals in our tests, given their measured structures and orders, it had the measured easy direction for 16 and the anisotropy constant within a factor of two for 10, but another order can reverse its sign. r²SCAN has no unique form for spins that can tilt. On 60 random magnets with small cells, in the DFT code but with smearing, older PAW data and coarser k-meshes, the spin–orbit part in its multicollinear form, which we trust less, differed from the projected form's by a median of 21%, and had the other sign for 6."}, "notes": ["In the calculated order, spins are opposed in all of the Fe–Fe pairs at 4.26 Å and in none at 6.01 Å. The real crystal's pattern can be another.", "The anisotropy is for 0 K, and includes the dipolar energy. We haven't tested the orbital moments against measurements.", "An element's sites are numbered as they come in the structure.", "The remaining notes are on the crystal's structure and ground state.", "Without a U, r²SCAN can turn an insulating sulfide or selenide with moments into a metal, as r²SCAN did GaV₄S₈ in our tests, though most such metals had no gap in HSE06 either.", "r²SCAN can give a metal moments that are too large, or that the real one lacks, and can choose the wrong order."], "values": {"anisotropy_constant_MJ_per_m3": 0.55, "anisotropy_energy_meV_per_magnetic_atom": 0.38, "easy_axis": "[−0.63 0 1]", "hard_axis": "[1 0 0.64]", "direction_is_clear_of_the_k_point_error": true, "orbital_moments_μB": {"spins along [−0.63 0 1]": {"Fe": 0.081, "Se2": 0.002}, "spins along b": {"Fe": 0.07, "Se2": 0.002}}}, "structure": {"cell": {"a": 6.081, "b": 6.011, "c": 6.043, "beta": 89.41}, "sites": [["Fe", "2a", 0, 0, 0], ["Rh", "2d", 0.5, 0, 0.5], ["Se", "4e", 0.1196, 0.1191, 0.6186], ["Se", "4e", 0.3783, 0.6197, 0.6218]], "relaxed_in": "r²SCAN", "starting_structure": "a calculated one, made by putting other elements into a structure from the Materials Project or the Crystallography Open Database and relaxing it with the learned potential PET-OMat"}, "ground_state": {"method": "r²SCAN", "program": "dft", "energy_above_hull_meV_per_atom": 66, "magnetic_order": "antiferromagnetic"}, "notes_on_the_results": {"notes": ["Spin–orbit coupling is added to the collinear state by second variation. In r²SCAN the spin moments within atomic spheres are Fe ±2.95 μB.", "The easiest direction is [−0.63 0 1]. Spins along b cost 0.378 meV per magnetic atom more, and along [1 0 0.64], the hardest, 0.524. The barrier between the first two is K = 0.55 MJ/m³, to within about 0.02 from the k-points and how they are summed.", "In meV per magnetic atom, the energy along b less that along [−0.63 0 1] is made of +0.364 from spin–orbit coupling in second variation with smearing, +0.009 from removing the smearing and +0.005 from the dipolar fields between the atoms (without a sample's shape). Half the change in each element's spin–orbit energy is Fe +0.159, Rh +0.108, Se +0.087. That splits what two elements cause together equally between them, and would add up to the first part if second order were exact.", "Orbital moments are means over a site's atoms, projected on orthogonalised (Löwdin) atomic orbitals, in second variation, and positive where parallel to the atom's spin.", "The dipolar part is summed over the spin density of the run without spin–orbit coupling. It leaves out each atom's field on itself, taking an atom to be all the points that lie nearest to it.", "In its projected form, r²SCAN sees the spin density only along the direction that is being tested, so a tilt of the spins away from that direction has no exchange field. Symmetry lets the spins cant when they lie along some of these directions. The projected form leaves out the energy of that canting, which can exceed the whole anisotropy, and reverse its sign.", "The finest k-mesh has 1,536 points. The directions' energies are summed on it by tetrahedra, which have no smearing but converge more slowly with the k-mesh. The density, the spin and orbital moments and the elements' shares have a Gaussian smearing of 0.1 eV. The PAW data and the cutoff, of 561 eV, are the defaults of the DFT code."]}, "run_times": {"this_property": ["r²SCAN single point (12 atoms, 192 k-points, spin-polarised): 32 s on 16 vCPUs (Intel Xeon).", "NumPy and SciPy, dipolar sum over the spin density: 4 s on 16 vCPUs (Intel Xeon).", "r²SCAN single point with force-theorem magnetic anisotropy, continued from the converged state (12 atoms, 192 k-points, 1,536-point k-mesh for the non-self-consistent bands, spin-polarised): 4.5 min on 16 vCPUs (Intel Xeon).", "Together these used 81 vCPU-minutes."]}}